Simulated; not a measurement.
{"formula": "NaLiSiF6", "space_group": "P312", "property": "lattice thermal conductivity", "of": {"temperature_K": 600}, "method": {"name": "the phonons' Boltzmann equation with three-phonon, four-phonon and isotope scattering, and wave-like tunnelling between branches, on forces from r²SCAN", "program": "The DFT code, phono3py 4.13 and FourPhonon 1.3, with our own scripts for the force constants", "known_error": "In our tests near 300 K, some in PBEsol, crystals that were too anharmonic for this method or had imaginary modes came out at 0.3 to 4 times the measured value."}, "notes": ["The crystal is taken as perfectly ordered, and any mixing of its elements on one kind of site, as in a solid solution, would usually lower the conductivity, and greatly if their masses differ widely.", "Wavevectors q are in the reciprocal axes of the conventional cell.", "The remaining notes are on the crystal's structure and ground state.", "The gap of a halide in r²SCAN is typically 25 to 35% too narrow, by our tests."], "caution": "Some of these results are doubtful; see the notes after them.", "values": {"conductivity_W_per_m_K": null}, "structure": {"cell": {"a": 4.918, "c": 4.785}, "sites": [["Na", "1a", 0, 0, 0], ["Li", "1d", "1/3", "2/3", 0.5], ["Si", "1f", "2/3", "1/3", 0.5], ["F", "6l", 0.3892, 0.0451, 0.7024]], "relaxed_in": "r²SCAN", "starting_structure": "a calculated one from the Alexandria database"}, "ground_state": {"method": "r²SCAN", "program": "dft", "energy_above_hull_meV_per_atom": 0, "magnetic_order": "none"}, "notes_on_the_results": {"notes": ["The conductivity isn't settled, since at 600 K the calculated widths of its phonons are on average 12.1% of their frequencies, and we trust this perturbation theory only up to 8%. The fitted force constants give no imaginary phonon.", "The solution itself came to 1.49 W/(m K), as a mean over directions. That and the figures below may be far off, and count as no values. In our tests, crystals that were too anharmonic mostly came out at 0.4 to 0.9 times their measured conductivities, but CuI at 4 times. The force constants were fitted to the forces in 158 randomly displaced supercells, with Born charges found by perturbation theory with r²SCAN.", "By direction, the solution came to 1.66 W/(m K) in the plane of a and b, and 1.15 along c.", "The heat capacity is 3.43 MJ/(m³ K). In displacements as large as classical thermal motion's, the cubic forces are 22% of the harmonic ones. The strongest bonds set that figure, which says little of a loosely held atom. Over all the modes, most of which carry little heat, the phonons' widths are on average 12.1% of their frequencies. Four-phonon collisions make 26% of the scattering of those that carry the heat.", "Half of the heat is carried by phonons below 68 cm⁻¹, and nine tenths below 299, in a spectrum that reaches 842 and whose widest gap runs from 541 to 657. Half is carried by free paths of over 4.0 nm, in modes that hold 1.4% of the heat capacity. Half is carried by phonons that are faster than 2.5 km/s, and half by those that live longer than 1.7 ps. These medians follow whichever modes still carry the heat, so more scattering can raise them.", "By frequency, in steps of 100 cm⁻¹ from zero, the shares of the heat are 75, 13, 1, 1, 1, 1, 0 and 5%, with 2% above 800. By branch, counted from the lowest at each wavevector, the first 6 carry 25, 26, 31, 3, 1 and 1%, and the other 21 together 13%.", "These are the 8 modes with the largest shares of the heat on this mesh of 1,331 wavevectors, each with its number of equivalent wavevectors, its frequency, speed and lifetime, and their joint share: branch 3 at q = (1/11, 0, 0), ×6, 40 cm⁻¹, 5.5 km/s, 5.5 ps, 5.8%; branch 3 at q = (1/11, 0, 1/11), ×12, 48 cm⁻¹, 5.0 km/s, 2.5 ps, 3.6%; branch 1 at q = (1/11, 0, 1/11), ×12, 27 cm⁻¹, 2.8 km/s, 7.0 ps, 3.2%; branch 3 at q = (0, 0, 1/11), ×2, 28 cm⁻¹, 4.2 km/s, 15 ps, 3.1%; branch 2 at q = (1/11, 0, 1/11), ×12, 28 cm⁻¹, 3.2 km/s, 4.0 ps, 2.4%; branch 1 at q = (1/11, 0, 0), ×6, 17 cm⁻¹, 2.4 km/s, 8.7 ps, 1.7%; branch 3 at q = (2/11, 0, 1/11), ×12, 80 cm⁻¹, 4.6 km/s, 1.4 ps, 1.4%; branch 2 at q = (1/11, 0, 0), ×6, 25 cm⁻¹, 3.4 km/s, 3.1 ps, 1.3%. The modes nearest Γ also stand for the longer waves that the mesh misses, so their shares, and those of the lowest frequencies, depend on the mesh. The four-phonon rates are sampled at random, so the lifetime and share of a mode that is scattered mostly that way can be far off.", "It would be 26% higher without four-phonon scattering, the same with one isotope of each element, and the same by relaxation times. Tunnelling between modes gives 35% of it, or 0.52 W/(m K), which is left out of the shares of the heat above. Our own correction for the longest sound waves, which phono3py's mesh samples poorly, gives 6% of the conductivity. In grains of 100 nm, whose walls scatter every phonon, it is 1.41 W/(m K), or 95% as much. That includes 0.52 W/(m K) of tunnelling, which was calculated again with the walls' scattering added to the modes' widths. Of the heat in those grains, tunnelling aside, half is carried below 72 cm⁻¹ and nine tenths below 385, and the lowest three branches carry 80%. With tunnelling, the conductivity within such a grain is 1.58 W/(m K) along a, 1.58 along b and 1.07 along c. Tunnelling isn't calculated again for the mean values without four-phonon scattering and with one isotope of each element, but is held at 0.52 W/(m K).", "By the fitted force constants, the lowest optical mode at Γ is 123 cm⁻¹, with 79% of its kinetic energy on F and 19% on Na; and the lowest mode of the waves that double the cell, at M, is 65 cm⁻¹, with 82% of its kinetic energy on F and 15% on Si. A mode can be low because its atoms are heavy, so these shares needn't show which atom is held most loosely.", "At 600 K its phonons are strongly damped. Heat then also shifts their frequencies, which is left out, and can change the value by a third or more.", "A separate calculation of its harmonic spectrum, by frozen waves, found no imaginary mode at its own wavevectors."]}, "run_times": {"this_property": ["Drawing of randomly displaced supercells: 2 s on 4 vCPUs (Intel Xeon).", "r²SCAN single point, 162 runs: from 6 s (27 atoms, 12 k-points) to 30 s (45 atoms, 12 k-points) on 4 vCPUs (Intel Xeon), summing to 37 min.", "r²SCAN DFPT permittivity and Born charges with their ground state (9 atoms, 5×5×5 k-mesh, further k-points of its own for the field's response): 14 s on 4 vCPUs (Intel Xeon).", "phono3py and FourPhonon, phonon Boltzmann transport with three-phonon scattering and randomly sampled four-phonon processes, after a fit of force constants to given forces (9 atoms, 1,331 three-phonon q-points): 4.0 min on 16 vCPUs (AMD EPYC).", "Together these used 3.6 vCPU-hours."]}}